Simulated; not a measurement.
{"material": "amorphous B₂O₃ on SiGe", "family": "amorphous insulators on silicon, germanium and other cubic channels", "design": {"channel": "SiGe", "host": "B", "guest": null, "share": 0.3, "nitrogen": 0}, "what": "one periodic stack of amorphous B₂O₃ and SiGe(001), with two interfaces", "formula": "B60Ge44O106Si44", "method": "A stack is periodic, with two abrupt interfaces on SiGe(001), and has no native oxide, interlayer, hydrogen or fixed charge. The insulator has just enough extra anions to take the electrons of the faces' cut bonds. The channel is an unstrained, ordered cell of eight atoms, and not a random alloy. The insulator was melted and quenched between the faces by the learned potential PET-MAD, with every mass set to 25 u, under restraints that keep the channel whole, its back bonds free of anions, the anions apart and the film unpolarised. Then r²SCAN relaxed it for up to about eight steps at one k-point, with the channel's inner planes held, and lined up the two sides by the potentials at their atoms. The insulator's edges are medians over 6 cells of the glass alone, which PET-MAD quenched and r²SCAN relaxed. They are from PBE0 with 1/ε∞ of exact exchange, in one snapshot of PET-MAD's zero-point and 300 K vibrations. The channel's edges are HSE06's at r²SCAN's lattice, with the valence edge raised as spin–orbit coupling raises r²SCAN's. The code is our DFT code, but for the channel's lattice and spin–orbit shift and the glass's ε∞, which are VASP's.", "check_against_measurements": {"summary": "This method failed its check, against internal photoemission from one group on 12 channels and photoemission from seven groups on silicon. Between channels, a change in the insulator's conduction edge over the channel's valence edge was 0.68 eV off (root mean square), where 0.5 was allowed and predicting no change gives 0.70. A change of insulator was 0.69 eV off for electrons, against 0.64, and 0.87 for holes, against 0.92. Without silica, both were about twice as far off as predicting no change. Against internal photoemission, the conduction edges of insulators other than silica lay 0.5 eV too low on silicon, on average, and 0.5 eV too high on germanium. Barriers for holes were 0.7 eV too high on average, and Al₂O₃'s and HfO₂'s on silicon 0.9 to 2.3 eV too high. Nine of the alloy channels weren't compared, SiGe among them. The channel's gap, which the barrier for electrons subtracts, is unchecked, as are the density, the permittivity and the bonds.", "properties": {}}, "caveats": ["The potential feels no long-range field, and it sets where the ions near the interface end up, and so the interface's dipole. Melting eight pairs again in r²SCAN moved their mean barriers by up to 0.7 eV, and the standard errors leave that out.", "A stack has a gap if r²SCAN gives it over 0.3 eV at its one k-point. The others are averaged in, and the mean is unsound if they are the majority.", "By our own rule, a cell is partly crystallised if its cations' strongest Bragg peak is over half a perfect crystal's. Glassy ones have 0.15 to 0.4 of it, and some lie between.", "The hybrid's gaps of these glasses can miss those of real films by about 2 eV either way. Silica's is 9.9 eV against a measured 8.9 (Afanas'ev and Stesmans, 2000)."], "this_stack": {"electron_barrier_ev": 3.521, "hole_barrier_ev": 5.982, "r2scan_gap_at_one_k_point_ev": 0.967}, "mean_of_all_stacks": {"electron_barrier_ev": 4.162, "hole_barrier_ev": 5.341, "percent_with_a_gap": 90.0}, "partly_crystallised": false, "strongest_bragg_peak_of_the_cations": 0.132, "mean_atom_of_the_channel_faces": {"bonds_to_insulator_anions": 2.062, "bonds_to_insulator_cations": 0.0, "bonds_along_the_face": 0.0, "share_with_under_four_bonds": 0.062}, "largest_force_left_ev_angstrom": 0.563, "quench_ps": 13.8, "structure_from_learned_potential": {"lattice_angstrom": [[11.106, 0.0, 0.0], [0.0, 11.106, 0.0], [0.0, 0.0, 32.971]], "sites_fractional": [["Si", 0.0717, 0.019, 0.4433], ["Ge", 0.2355, 0.241, 0.4132], ["Si", 0.0302, 0.5192, 0.4224], ["Ge", 0.2425, 0.7291, 0.4178], ["Si", 0.531, 0.0221, 0.4173], ["Ge", 0.7397, 0.2287, 0.4137], ["Si", 0.5341, 0.5223, 0.4248], ["Ge", 0.7425, 0.7288, 0.4121], ["Si", 0.1193, 0.3816, 0.3763], ["Ge", 0.3805, 0.1195, 0.3772], ["Si", 0.117, 0.8845, 0.3858], ["Ge", 0.3888, 0.6167, 0.3794], ["Si", 0.6189, 0.3758, 0.3794], ["Ge", 0.8975, 0.1077, 0.3805], ["Si", 0.6246, 0.8759, 0.3763], ["Ge", 0.8889, 0.6138, 0.3768], ["Si", 0.9993, 0.2491, 0.3368], ["Ge", 0.2438, 0.9955, 0.3382], ["Si", 0.0054, 0.755, 0.3388], ["Ge", 0.251, 0.5026, 0.3365], ["Si", 0.5017, 0.2512, 0.3366], ["Ge", 0.7524, 0.0059, 0.3365], ["Si", 0.5015, 0.7495, 0.3367], ["Ge", 0.7472, 0.497, 0.3367], ["Si", 0.1223, 0.125, 0.2947], ["Ge", 0.3778, 0.375, 0.2947], ["Si", 0.1223, 0.625, 0.2947], ["Ge", 0.3778, 0.875, 0.2947], ["Si", 0.6223, 0.125, 0.2947], ["Ge", 0.8778, 0.375, 0.2947], ["Si", 0.6223, 0.625, 0.2947], ["Ge", 0.8778, 0.875, 0.2947], ["Si", 0.0027, 0.0, 0.2526], ["Ge", 0.2472, 0.25, 0.2526], ["Si", 0.0027, 0.5, 0.2526], ["Ge", 0.2472, 0.75, 0.2526], ["Si", 0.5027, 0.0, 0.2526], ["Ge", 0.7472, 0.25, 0.2526], ["Si", 0.5027, 0.5, 0.2526], ["Ge", 0.7472, 0.75, 0.2526], ["Si", 0.1223, 0.375, 0.2105], ["Ge", 0.3778, 0.125, 0.2105], ["Si", 0.1223, 0.875, 0.2105], ["Ge", 0.3778, 0.625, 0.2105], ["Si", 0.6223, 0.375, 0.2105], ["Ge", 0.8778, 0.125, 0.2105], ["Si", 0.6223, 0.875, 0.2105], ["Ge", 0.8778, 0.625, 0.2105], ["Si", 0.0027, 0.25, 0.1684], ["Ge", 0.2472, 0.0, 0.1684], ["Si", 0.0027, 0.75, 0.1684], ["Ge", 0.2472, 0.5, 0.1684], ["Si", 0.5027, 0.25, 0.1684], ["Ge", 0.7472, 0.0, 0.1684], ["Si", 0.5027, 0.75, 0.1684], ["Ge", 0.7472, 0.5, 0.1684], ["Si", 0.1223, 0.125, 0.1263], ["Ge", 0.3778, 0.375, 0.1263], ["Si", 0.1223, 0.625, 0.1263], ["Ge", 0.3778, 0.875, 0.1263], ["Si", 0.6223, 0.125, 0.1263], ["Ge", 0.8778, 0.375, 0.1263], ["Si", 0.6223, 0.625, 0.1263], ["Ge", 0.8778, 0.875, 0.1263], ["Si", 0.0044, 0.9983, 0.0851], ["Ge", 0.2492, 0.2512, 0.084], ["Si", 0.9978, 0.5042, 0.0827], ["Ge", 0.2432, 0.7497, 0.083], ["Si", 0.5022, 0.0004, 0.0854], ["Ge", 0.75, 0.2529, 0.0834], ["Si", 0.503, 0.4979, 0.0857], ["Ge", 0.7552, 0.7426, 0.0846], ["Si", 0.1236, 0.3787, 0.0431], ["Ge", 0.3897, 0.1325, 0.0426], ["Si", 0.1075, 0.8675, 0.0403], ["Ge", 0.38, 0.6227, 0.0452], ["Si", 0.6234, 0.3818, 0.0422], ["Ge", 0.8917, 0.1298, 0.0438], ["Si", 0.6265, 0.873, 0.0475], ["Ge", 0.8924, 0.6419, 0.0372], ["Si", 0.0372, 0.2289, 0.0024], ["Ge", 0.2366, 0.0177, 0.0065], ["Si", 0.007, 0.7936, 0.9791], ["Ge", 0.2634, 0.492, 0.0012], ["Si", 0.537, 0.2318, 0.0007], ["Ge", 0.7417, 0.0151, 0.0081], ["Si", 0.5177, 0.7372, 0.0078], ["Ge", 0.7259, 0.5341, 0.0007], ["O", 0.96, 0.6997, 0.7055], ["O", 0.0849, 0.5126, 0.8125], ["O", 0.254, 0.9191, 0.5383], ["O", 0.023, 0.2332, 0.5537], ["O", 0.6569, 0.4626, 0.6016], ["O", 0.4028, 0.6515, 0.7058], ["B", 0.4723, 0.7512, 0.7121], ["B", 0.9362, 0.9624, 0.7319], ["B", 0.8016, 0.4803, 0.7682], ["B", 0.28, 0.7633, 0.6359], ["O", 0.1199, 0.2418, 0.6326], ["O", 0.1529, 0.4049, 0.6761], ["O", 0.0775, 0.6691, 0.9696], ["B", 0.7744, 0.8139, 0.4916], ["B", 0.2819, 0.0338, 0.9125], ["O", 0.6289, 0.5832, 0.6604], ["B", 0.8517, 0.1428, 0.8488], ["O", 0.8273, 0.57, 0.7408], ["B", 0.8591, 0.3533, 0.6714], ["B", 0.8697, 0.7768, 0.694], ["B", 0.9983, 0.5122, 0.5046], ["B", 0.6714, 0.9179, 0.6067], ["B", 0.1356, 0.2401, 0.8018], ["O", 0.2426, 0.5522, 0.9516], ["B", 0.2872, 0.6332, 0.6954], ["O", 0.4114, 0.9007, 0.5821], ["O", 0.6127, 0.6466, 0.9863], ["B", 0.6037, 0.422, 0.7979], ["O", 0.8725, 0.1103, 0.6625], ["O", 0.7718, 0.9767, 0.9569], ["O", 0.6804, 0.0511, 0.6859], ["O", 0.3289, 0.0183, 0.756], ["O", 0.628, 0.3714, 0.8347], ["B", 0.0755, 0.3387, 0.653], ["O", 0.3451, 0.079, 0.8236], ["B", 0.441, 0.5351, 0.8233], ["B", 0.161, 0.636, 0.9408], ["O", 0.3828, 0.2751, 0.8481], ["O", 0.2255, 0.1825, 0.5741], ["B", 0.6194, 0.5399, 0.5718], ["O", 0.3492, 0.7443, 0.8797], ["O", 0.0089, 0.8603, 0.8322], ["B", 0.3121, 0.6749, 0.4996], ["O", 0.4558, 0.6572, 0.8229], ["B", 0.1694, 0.907, 0.5087], ["O", 0.7424, 0.1938, 0.8423], ["B", 0.1436, 0.2258, 0.5464], ["O", 0.4276, 0.815, 0.9778], ["O", 0.1103, 0.1531, 0.4298], ["O", 0.4716, 0.0976, 0.5295], ["O", 0.7289, 0.4623, 0.9529], ["O", 0.4758, 0.9766, 0.4648], ["B", 0.4937, 0.5392, 0.5081], ["B", 0.4068, 0.3364, 0.9492], ["B", 0.2232, 0.2027, 0.6156], ["O", 0.6279, 0.1202, 0.4323], ["O", 0.3626, 0.3736, 0.9862], ["O", 0.3255, 0.1788, 0.6373], ["O", 0.9941, 0.6339, 0.5105], ["O", 0.9576, 0.3707, 0.6471], ["B", 0.9599, 0.3308, 0.5396], ["B", 0.298, 0.0958, 0.7854], ["O", 0.5015, 0.2587, 0.9534], ["O", 0.3897, 0.8113, 0.6464], ["O", 0.1376, 0.2159, 0.8428], ["O", 0.3616, 0.3687, 0.9133], ["O", 0.3903, 0.2945, 0.5233], ["O", 0.2002, 0.6803, 0.8328], ["O", 0.3252, 0.9757, 0.9487], ["O", 0.6335, 0.6614, 0.5777], ["O", 0.132, 0.619, 0.4329], ["B", 0.4284, 0.8997, 0.9483], ["B", 0.5625, 0.0792, 0.6804], ["O", 0.8748, 0.029, 0.8348], ["O", 0.2186, 0.5599, 0.7189], ["B", 0.9367, 0.5917, 0.7232], ["O", 0.8699, 0.2786, 0.7053], ["O", 0.1758, 0.9864, 0.4775], ["O", 0.08, 0.8229, 0.5096], ["O", 0.0158, 0.4977, 0.7217], ["B", 0.0945, 0.7017, 0.5132], ["O", 0.5186, 0.9157, 0.9218], ["O", 0.1837, 0.2581, 0.5087], ["B", 0.7866, 0.8628, 0.9431], ["O", 0.5582, 0.7781, 0.8685], ["O", 0.6829, 0.865, 0.57], ["B", 0.676, 0.7528, 0.5543], ["B", 0.8444, 0.0273, 0.4906], ["O", 0.9309, 0.0861, 0.7315], ["B", 0.4728, 0.0379, 0.4972], ["O", 0.9687, 0.2965, 0.9654], ["B", 0.0076, 0.4281, 0.7967], ["O", 0.8446, 0.3266, 0.5263], ["O", 0.6386, 0.1306, 0.997], ["O", 0.0436, 0.7078, 0.7853], ["O", 0.9367, 0.2075, 0.8696], ["B", 0.1061, 0.6332, 0.8111], ["O", 0.9096, 0.4292, 0.9141], ["O", 0.7971, 0.1336, 0.5026], ["O", 0.4142, 0.6292, 0.5178], ["O", 0.877, 0.8969, 0.7027], ["O", 0.3228, 0.2917, 0.4558], ["B", 0.8902, 0.1583, 0.7007], ["O", 0.317, 0.7488, 0.4664], ["O", 0.7251, 0.3396, 0.8958], ["O", 0.8195, 0.7827, 0.4549], ["B", 0.4134, 0.9694, 0.7311], ["B", 0.443, 0.1849, 0.6246], ["O", 0.2057, 0.6487, 0.5188], ["O", 0.8713, 0.7874, 0.9601], ["O", 0.3549, 0.1117, 0.8941], ["O", 0.5713, 0.4949, 0.5365], ["B", 0.9886, 0.346, 0.928], ["O", 0.9988, 0.9081, 0.7623], ["O", 0.6346, 0.625, 0.4318], ["O", 0.6865, 0.4392, 0.7683], ["O", 0.7598, 0.9908, 0.6199], ["B", 0.787, 0.4131, 0.9212], ["O", 0.4747, 0.046, 0.7063], ["B", 0.7689, 0.0487, 0.6563], ["O", 0.5707, 0.9013, 0.6303], ["B", 0.0539, 0.243, 0.8716], ["O", 0.169, 0.0099, 0.8995], ["B", 0.2363, 0.6978, 0.8714], ["O", 0.017, 0.44, 0.5374], ["O", 0.385, 0.487, 0.8566], ["O", 0.489, 0.487, 0.47], ["O", 0.5369, 0.154, 0.648], ["O", 0.1382, 0.1323, 0.9862], ["O", 0.1565, 0.6845, 0.9029], ["O", 0.7832, 0.93, 0.504], ["B", 0.7039, 0.3031, 0.8571], ["B", 0.1278, 0.4895, 0.7049], ["B", 0.9516, 0.9492, 0.8525], ["O", 0.713, 0.8179, 0.9133], ["B", 0.0712, 0.9499, 0.9154], ["O", 0.7543, 0.4115, 0.6639], ["O", 0.2311, 0.6806, 0.6607], ["O", 0.4913, 0.4696, 0.7927], ["B", 0.8059, 0.2537, 0.4955], ["B", 0.4514, 0.728, 0.8567], ["O", 0.967, 0.9509, 0.8941], ["B", 0.4376, 0.2124, 0.5483], ["B", 0.2977, 0.2809, 0.4955], ["B", 0.6845, 0.4885, 0.6416], ["O", 0.7777, 0.7318, 0.6712], ["O", 0.078, 0.899, 0.9527], ["B", 0.0159, 0.8267, 0.792], ["O", 0.4713, 0.2275, 0.5863], ["O", 0.7746, 0.3053, 0.4598], ["O", 0.4194, 0.8478, 0.7307], ["O", 0.0857, 0.3091, 0.9049], ["B", 0.5972, 0.8376, 0.9018], ["O", 0.0543, 0.3187, 0.7862], ["O", 0.2267, 0.8017, 0.6], ["O", 0.8852, 0.4415, 0.7957], ["O", 0.5929, 0.7502, 0.7048], ["B", 0.6656, 0.6854, 0.6796], ["B", 0.459, 0.8701, 0.6189], ["O", 0.9875, 0.4648, 0.4662], ["B", 0.3557, 0.1573, 0.855], ["O", 0.9461, 0.0198, 0.4675], ["B", 0.379, 0.3738, 0.8726], ["B", 0.2934, 0.8714, 0.5737], ["O", 0.7145, 0.7316, 0.5154], ["O", 0.213, 0.182, 0.7768]]}, "structure_after_r2scan": {"lattice_angstrom": [[11.106, 0.0, 0.0], [0.0, 11.106, 0.0], [0.0, 0.0, 32.971]], "sites_fractional": [["Si", 0.0932, 0.0034, 0.4395], ["Ge", 0.2322, 0.2434, 0.4131], ["Si", 0.027, 0.5197, 0.4209], ["Ge", 0.2484, 0.7185, 0.4146], ["Si", 0.528, 0.0162, 0.4197], ["Ge", 0.7406, 0.2169, 0.4139], ["Si", 0.5438, 0.5125, 0.4232], ["Ge", 0.735, 0.7321, 0.4104], ["Si", 0.1115, 0.3758, 0.3759], ["Ge", 0.383, 0.1227, 0.3794], ["Si", 0.129, 0.8762, 0.3833], ["Ge", 0.393, 0.6041, 0.3784], ["Si", 0.6272, 0.3676, 0.3789], ["Ge", 0.8989, 0.0949, 0.3818], ["Si", 0.6174, 0.8745, 0.3757], ["Ge", 0.8852, 0.6173, 0.3772], ["Si", 0.9923, 0.2422, 0.3368], ["Ge", 0.2483, 0.9986, 0.3378], ["Si", 0.0051, 0.7537, 0.3381], ["Ge", 0.2462, 0.4968, 0.3361], ["Si", 0.5019, 0.2512, 0.3364], ["Ge", 0.7489, 0.0029, 0.3365], ["Si", 0.4986, 0.7458, 0.336], ["Ge", 0.7479, 0.4963, 0.3361], ["Si", 0.1223, 0.125, 0.2947], ["Ge", 0.3778, 0.375, 0.2947], ["Si", 0.1223, 0.625, 0.2947], ["Ge", 0.3778, 0.875, 0.2947], ["Si", 0.6223, 0.125, 0.2947], ["Ge", 0.8778, 0.375, 0.2947], ["Si", 0.6223, 0.625, 0.2947], ["Ge", 0.8778, 0.875, 0.2947], ["Si", 0.0027, 0.0, 0.2526], ["Ge", 0.2472, 0.25, 0.2526], ["Si", 0.0027, 0.5, 0.2526], ["Ge", 0.2472, 0.75, 0.2526], ["Si", 0.5027, 0.0, 0.2526], ["Ge", 0.7472, 0.25, 0.2526], ["Si", 0.5027, 0.5, 0.2526], ["Ge", 0.7472, 0.75, 0.2526], ["Si", 0.1223, 0.375, 0.2105], ["Ge", 0.3778, 0.125, 0.2105], ["Si", 0.1223, 0.875, 0.2105], ["Ge", 0.3778, 0.625, 0.2105], ["Si", 0.6223, 0.375, 0.2105], ["Ge", 0.8778, 0.125, 0.2105], ["Si", 0.6223, 0.875, 0.2105], ["Ge", 0.8778, 0.625, 0.2105], ["Si", 0.0027, 0.25, 0.1684], ["Ge", 0.2472, 0.0, 0.1684], ["Si", 0.0027, 0.75, 0.1684], ["Ge", 0.2472, 0.5, 0.1684], ["Si", 0.5027, 0.25, 0.1684], ["Ge", 0.7472, 0.0, 0.1684], ["Si", 0.5027, 0.75, 0.1684], ["Ge", 0.7472, 0.5, 0.1684], ["Si", 0.1223, 0.125, 0.1263], ["Ge", 0.3778, 0.375, 0.1263], ["Si", 0.1223, 0.625, 0.1263], ["Ge", 0.3778, 0.875, 0.1263], ["Si", 0.6223, 0.125, 0.1263], ["Ge", 0.8778, 0.375, 0.1263], ["Si", 0.6223, 0.625, 0.1263], ["Ge", 0.8778, 0.875, 0.1263], ["Si", 0.0032, 0.9997, 0.0852], ["Ge", 0.2479, 0.2526, 0.0838], ["Si", 0.9953, 0.5065, 0.0828], ["Ge", 0.2422, 0.7501, 0.0834], ["Si", 0.5003, 0.0019, 0.0857], ["Ge", 0.7486, 0.254, 0.0835], ["Si", 0.5008, 0.4989, 0.0853], ["Ge", 0.7528, 0.7449, 0.0848], ["Si", 0.1187, 0.3792, 0.0427], ["Ge", 0.3906, 0.1346, 0.0419], ["Si", 0.1071, 0.8686, 0.0406], ["Ge", 0.3764, 0.6228, 0.0442], ["Si", 0.6229, 0.3835, 0.0416], ["Ge", 0.8882, 0.1288, 0.0434], ["Si", 0.6225, 0.8737, 0.0475], ["Ge", 0.8896, 0.6445, 0.0368], ["Si", 0.0347, 0.2272, 0.0026], ["Ge", 0.2333, 0.0193, 0.0093], ["Si", 0.0, 0.7878, 0.9825], ["Ge", 0.2589, 0.4894, 0.001], ["Si", 0.5379, 0.2335, 0.0008], ["Ge", 0.737, 0.0146, 0.0083], ["Si", 0.5163, 0.7371, 0.0077], ["Ge", 0.7257, 0.5366, 0.001], ["O", 0.9741, 0.7084, 0.7083], ["O", 0.0917, 0.5102, 0.8091], ["O", 0.3407, 0.9046, 0.5194], ["O", 0.0142, 0.2553, 0.5599], ["O", 0.6578, 0.4487, 0.6034], ["O", 0.4158, 0.6563, 0.6959], ["B", 0.4843, 0.7524, 0.7073], ["B", 0.9263, 0.963, 0.7395], ["B", 0.8142, 0.4782, 0.766], ["B", 0.3336, 0.7681, 0.6207], ["O", 0.1358, 0.2338, 0.6363], ["O", 0.1633, 0.4192, 0.6685], ["O", 0.0745, 0.6664, 0.9703], ["B", 0.785, 0.8208, 0.4914], ["B", 0.2753, 0.0286, 0.9128], ["O", 0.6443, 0.5838, 0.6592], ["B", 0.8419, 0.1512, 0.8457], ["O", 0.8427, 0.5701, 0.7397], ["B", 0.8676, 0.3482, 0.6729], ["B", 0.8787, 0.7796, 0.6974], ["B", 0.9903, 0.5231, 0.5039], ["B", 0.7523, 0.8846, 0.6065], ["B", 0.1522, 0.2362, 0.7981], ["O", 0.2365, 0.548, 0.9508], ["B", 0.3018, 0.65, 0.6821], ["O", 0.4896, 0.8889, 0.5685], ["O", 0.613, 0.6485, 0.9862], ["B", 0.616, 0.4369, 0.7983], ["O", 0.9057, 0.1068, 0.6671], ["O", 0.7646, 0.9728, 0.9573], ["O", 0.7035, 0.0569, 0.6762], ["O", 0.3719, 0.0313, 0.7535], ["O", 0.6496, 0.4071, 0.837], ["B", 0.0869, 0.3355, 0.6517], ["O", 0.3577, 0.0735, 0.8229], ["B", 0.4413, 0.531, 0.8226], ["B", 0.1558, 0.6342, 0.9413], ["O", 0.3965, 0.2672, 0.8485], ["O", 0.2112, 0.1758, 0.5722], ["B", 0.6318, 0.5228, 0.5711], ["O", 0.3448, 0.7419, 0.8794], ["O", 0.9667, 0.8488, 0.84], ["B", 0.3259, 0.6538, 0.4954], ["O", 0.4499, 0.6536, 0.8225], ["B", 0.227, 0.8795, 0.4962], ["O", 0.7366, 0.2112, 0.8397], ["B", 0.1288, 0.2347, 0.5478], ["O", 0.4271, 0.8109, 0.9763], ["O", 0.1184, 0.1446, 0.4329], ["O", 0.4214, 0.1045, 0.5142], ["O", 0.7375, 0.4767, 0.9512], ["O", 0.4696, 0.9584, 0.4625], ["B", 0.5084, 0.5222, 0.5061], ["B", 0.4023, 0.3336, 0.949], ["B", 0.2266, 0.1893, 0.6135], ["O", 0.6293, 0.1108, 0.434], ["O", 0.353, 0.3678, 0.9852], ["O", 0.3341, 0.1535, 0.6301], ["O", 0.0104, 0.6452, 0.5093], ["O", 0.9664, 0.3582, 0.6487], ["B", 0.9418, 0.3404, 0.5417], ["B", 0.3208, 0.0938, 0.7838], ["O", 0.5009, 0.2612, 0.9534], ["O", 0.4425, 0.8111, 0.6336], ["O", 0.1489, 0.2171, 0.8393], ["O", 0.3596, 0.366, 0.9124], ["O", 0.3676, 0.3074, 0.5244], ["O", 0.1908, 0.6828, 0.8336], ["O", 0.3218, 0.9701, 0.9476], ["O", 0.6662, 0.6412, 0.5753], ["O", 0.1328, 0.6159, 0.4308], ["B", 0.4254, 0.8962, 0.9471], ["B", 0.583, 0.067, 0.6701], ["O", 0.8478, 0.0291, 0.84], ["O", 0.2177, 0.593, 0.7046], ["B", 0.9516, 0.5957, 0.7227], ["O", 0.8724, 0.2768, 0.7077], ["O", 0.2139, 0.9657, 0.4686], ["O", 0.1393, 0.8122, 0.5123], ["O", 0.0309, 0.5029, 0.7176], ["B", 0.1229, 0.6891, 0.5115], ["O", 0.5154, 0.9124, 0.9204], ["O", 0.1625, 0.2702, 0.5098], ["B", 0.7829, 0.8598, 0.9435], ["O", 0.5552, 0.7684, 0.8691], ["O", 0.7922, 0.8097, 0.5775], ["B", 0.7313, 0.7256, 0.5551], ["B", 0.882, 0.0134, 0.49], ["O", 0.9228, 0.0869, 0.7385], ["B", 0.4184, 0.9992, 0.4962], ["O", 0.9683, 0.2854, 0.9634], ["B", 0.0218, 0.4217, 0.7922], ["O", 0.8306, 0.3157, 0.5275], ["O", 0.641, 0.1346, 0.9952], ["O", 0.0204, 0.7056, 0.7916], ["O", 0.9409, 0.2159, 0.8565], ["B", 0.0976, 0.6324, 0.8127], ["O", 0.9187, 0.4268, 0.9139], ["O", 0.8546, 0.1301, 0.4942], ["O", 0.4317, 0.6178, 0.5126], ["O", 0.8729, 0.8974, 0.7088], ["O", 0.2987, 0.316, 0.4566], ["B", 0.8996, 0.1574, 0.7051], ["O", 0.3174, 0.7396, 0.4656], ["O", 0.7337, 0.34, 0.8973], ["O", 0.8033, 0.8087, 0.4514], ["B", 0.4377, 0.9706, 0.7259], ["B", 0.4483, 0.1571, 0.6137], ["O", 0.2213, 0.6141, 0.5133], ["O", 0.867, 0.7847, 0.9602], ["O", 0.3481, 0.1059, 0.8935], ["O", 0.5774, 0.4791, 0.5373], ["B", 0.9908, 0.3357, 0.9264], ["O", 0.9789, 0.9092, 0.7717], ["O", 0.6334, 0.6244, 0.432], ["O", 0.6956, 0.4481, 0.7673], ["O", 0.8264, 0.9689, 0.6221], ["B", 0.7953, 0.4178, 0.9219], ["O", 0.5044, 0.0339, 0.6989], ["B", 0.8085, 0.0424, 0.6548], ["O", 0.6363, 0.8762, 0.6214], ["B", 0.0572, 0.2401, 0.866], ["O", 0.16, 0.0089, 0.901], ["B", 0.2303, 0.6981, 0.8721], ["O", 0.9843, 0.4558, 0.5382], ["O", 0.3828, 0.4792, 0.8545], ["O", 0.5095, 0.4667, 0.4689], ["O", 0.5462, 0.1184, 0.6344], ["O", 0.1384, 0.1325, 0.987], ["O", 0.1518, 0.6845, 0.9034], ["O", 0.8103, 0.9297, 0.5087], ["B", 0.7101, 0.3202, 0.8576], ["B", 0.1368, 0.5063, 0.6961], ["B", 0.924, 0.9504, 0.8586], ["O", 0.7114, 0.8164, 0.9124], ["B", 0.0616, 0.9519, 0.9184], ["O", 0.7655, 0.41, 0.6646], ["O", 0.2654, 0.6981, 0.6448], ["O", 0.4989, 0.4691, 0.7922], ["B", 0.8142, 0.2451, 0.4935], ["B", 0.4472, 0.7227, 0.857], ["O", 0.955, 0.9667, 0.8982], ["B", 0.4182, 0.2059, 0.5391], ["B", 0.2762, 0.2978, 0.4959], ["B", 0.6932, 0.483, 0.6418], ["O", 0.7944, 0.7284, 0.6726], ["O", 0.0696, 0.894, 0.954], ["B", 0.9877, 0.822, 0.8003], ["O", 0.4708, 0.1999, 0.5759], ["O", 0.7647, 0.2967, 0.4606], ["O", 0.426, 0.8484, 0.7242], ["O", 0.0827, 0.2921, 0.9024], ["B", 0.5946, 0.8333, 0.9016], ["O", 0.078, 0.3179, 0.7804], ["O", 0.2966, 0.7999, 0.5816], ["O", 0.8988, 0.4267, 0.7901], ["O", 0.6066, 0.75, 0.7041], ["B", 0.6806, 0.6843, 0.6793], ["B", 0.5259, 0.8581, 0.6076], ["O", 0.9797, 0.474, 0.4659], ["B", 0.3628, 0.1503, 0.8551], ["O", 0.9832, 0.9775, 0.4701], ["B", 0.3822, 0.3675, 0.8722], ["B", 0.375, 0.8613, 0.5579], ["O", 0.7368, 0.7277, 0.514], ["O", 0.2295, 0.1725, 0.7742]]}, "definitions": "The barrier for holes is the channel's valence edge less the insulator's, and that for electrons is the insulator's conduction edge less the channel's. By our own rule, the glass's valence edge passes over one filled level for every 20 anions, which in oxides usually puts it 0.2 to 0.7 eV under the highest, and with nitrogen can put it further. Its conduction edge passes over up to as many empty levels that are spread over fewer than ten atoms.", "run_times": ["r²SCAN and HSE06 on the channel's crystal in our DFT code (8 atoms): 40 s on 16 vCPUs (AMD EPYC).", "melt, quench and vibrations of the glass with PET-MAD, 6 runs (130 atoms): 1,594 to 1,760 s each on 4 vCPUs (Intel Xeon).", "r²SCAN relaxation of the glass in our DFT code, 6 runs (130 atoms): 505 to 1,236 s each on 16 vCPUs (AMD EPYC, Intel Xeon).", "levels of the glass in our DFT code, once with HSE06 and twice with dielectric-dependent PBE0, 6 runs (130 atoms): 222 to 370 s each on 16 vCPUs (AMD EPYC, Intel Xeon).", "melt and quench of the insulator on the channel with PET-MAD, 10 runs (254 atoms): 621 to 2,424 s each on 16 vCPUs (AMD EPYC, Intel Xeon).", "r²SCAN relaxation of the stack in our DFT code, 10 runs (254 atoms): 143 to 361 s each on 16 vCPUs (AMD EPYC, Intel Xeon)."]}